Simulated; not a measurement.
{"formula": "YPaN2Se", "space_group": "I4mm", "property": "Bader charges", "method": {"name": "r²SCAN, with Bader's analysis of the density", "program": "our DFT code", "known_error": "In our tests on over 100 crystals, our DFT code's and VASP's mean charges of an element differed by 0.01 e in the median, and by about 0.3 e at most, in perchlorates, where our DFT code's match a calculation with all the electrons."}, "notes": ["A Bader charge is not an oxidation state: in a salt it's usually smaller, and in an alloy it also counts how the atoms share the space.", "Our own script averages the atoms' charges, and gives any maximum of the density on a bond between two like atoms of a non-metal or metalloid to those atoms.", "The values leave out spin–orbit coupling.", "The remaining notes are on the crystal's structure and ground state.", "Few compounds of Pa have been made, so a missing competing phase is likelier than usual.", "The gap in r²SCAN is typically 20 to 30% too narrow, by our tests.", "With spin–orbit coupling a gap in r²SCAN is usually too narrow, so it needn't be nearer the real one than the gap without."], "structure": {"cell": {"a": 3.889, "c": 12.154}, "sites": [["Y", "2a", 0, 0, 0], ["Pa", "2a", 0, 0, 0.3203], ["N", "4b", 0, 0.5, 0.4003], ["Se", "2a", 0, 0, 0.6567]], "relaxed_in": "r²SCAN", "starting_structure": "a calculated one from the Alexandria database"}, "values": {"mean_charges_e": {"Y": 2.02, "Pa": 2.49, "N": -1.6, "Se": -1.31}, "mean_basin_volumes_Å3": {"Y": 14.3, "Pa": 18.5, "N": 12.9, "Se": 33.3}}, "ground_state": {"method": "r²SCAN", "program": "our DFT code", "energy_above_hull_meV_per_atom": 0, "magnetic_order": "none"}, "run_times": {"this_property": ["Our DFT code, r²SCAN single point with Bader charges (5 atoms, 400 k-points): 20 s on 4 vCPUs (Intel Xeon)."]}}